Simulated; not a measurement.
{"formula": "C3H3N3O2", "space_group": "P2_1/c", "property": "electric field gradients and quadrupole couplings", "method": {"name": "r²SCAN+rVV10", "program": "dft", "known_error": "In our tests on 74 crystals, 83 quadrupole couplings of various elements lay typically 10% from the measured ones, and within 25% four times in five, though small ones can be far off."}, "notes": ["The gradients are for atoms at rest. Vzz is the tensor's principal value of largest size. A coupling is the size of eQVzz/h, for the isotope's tabulated quadrupole moment Q (Stone, IAEA, INDC(NDS)-0833, 2021). A site's number counts its element's sites in the structure's order.", "Our tests had no ²H, and no ¹⁴N in a molecule. Where water or a CH₃, NH₃ or NH₄ group turns, a measured coupling is an average, and can be far smaller.", "The remaining notes are on the crystal's structure and ground state.", "In a crystal of molecules, the gap in r²SCAN+rVV10 was typically 35 to 45% narrower than by G₀W₀ in our tests."], "caution": "Some of these results are doubtful; see the notes after them.", "values": {"sites": {"C1": {"Vzz_1e21_V_per_m2": -2.65, "asymmetry": 0.21}, "C2": {"Vzz_1e21_V_per_m2": 2.19, "asymmetry": 0.13}, "C3": {"Vzz_1e21_V_per_m2": -2.65, "asymmetry": 0.47}, "H1": {"Vzz_1e21_V_per_m2": 2.23, "asymmetry": 0.16, "isotope": "2H", "quadrupole_coupling_size_MHz": 0.154, "highest_NQR_line_MHz": 0.122}, "H2": {"Vzz_1e21_V_per_m2": 2.83, "asymmetry": 0.08, "isotope": "2H", "quadrupole_coupling_size_MHz": 0.195, "highest_NQR_line_MHz": 0.151}, "H3": {"Vzz_1e21_V_per_m2": 2.8, "asymmetry": 0.05, "isotope": "2H", "quadrupole_coupling_size_MHz": 0.193, "highest_NQR_line_MHz": 0.148}, "O1": {"Vzz_1e21_V_per_m2": -21.5, "asymmetry": 0.78, "isotope": "17O", "quadrupole_coupling_size_MHz": 13.3, "highest_NQR_line_MHz": 3.65}, "O2": {"Vzz_1e21_V_per_m2": -21.4, "asymmetry": 0.82, "isotope": "17O", "quadrupole_coupling_size_MHz": 13.3, "highest_NQR_line_MHz": 3.61}, "N1": {"Vzz_1e21_V_per_m2": -7.0, "asymmetry": 0.2, "Vzz_axis": "at 48° to its shortest bond (to C)", "isotope": "14N", "quadrupole_coupling_size_MHz": 3.46, "highest_NQR_line_MHz": 2.77}, "N2": {"Vzz_1e21_V_per_m2": 3.0, "asymmetry": 0.68, "Vzz_axis": "at 88° to the line to its nearest atom, an H", "isotope": "14N", "quadrupole_coupling_size_MHz": 1.48, "highest_NQR_line_MHz": 1.37}, "N3": {"Vzz_1e21_V_per_m2": -2.1, "asymmetry": 0.35, "Vzz_axis": "at 61° to its shortest bond (to O)", "isotope": "14N", "quadrupole_coupling_size_MHz": 1.04, "highest_NQR_line_MHz": 0.867}}}, "structure": {"cell": {"a": 6.812, "b": 9.838, "c": 6.914, "beta": 116.66}, "sites": [["C", "4e", 0.0452, 0.0974, 0.3015], ["C", "4e", 0.2439, 0.6653, 0.4658], ["C", "4e", 0.253, 0.5252, 0.4773], ["H", "4e", 0.0186, 0.1165, 0.7636], ["H", "4e", 0.2005, 0.0923, 0.4444], ["H", "4e", 0.37, 0.0433, 0.0941], ["O", "4e", 0.3653, 0.6197, 0.0726], ["O", "4e", 0.4345, 0.2115, 0.7386], ["N", "4e", 0.0586, 0.7095, 0.293], ["N", "4e", 0.0679, 0.0155, 0.8049], ["N", "4e", 0.4004, 0.7423, 0.1077]], "relaxed_in": "r²SCAN+rVV10", "starting_structure": "a measured one from the Crystallography Open Database"}, "ground_state": {"method": "r²SCAN+rVV10", "program": "dft", "energy_above_hull_meV_per_atom": 448, "magnetic_order": "none"}, "notes_on_the_results": {"notes": ["By Löwdin's projections, N1's p orbital along the axis of Vzz holds 1.53 electrons, and the two across it 1.19 each on average; N2's p orbital along the axis of Vzz holds 1.18 electrons, and the two across it 1.38 each on average; N3's p orbital along the axis of Vzz holds 1.13 electrons, and the two across it 1.07 each on average. These counts move charge from anions to cations, so they compare only between sites with like neighbours, and to about 0.03 electron. In our tests such counts followed large changes of a gradient, but not always those of about 10%.", "Where the asymmetry is near 1, Vzz's sign and axis say little.", "The remaining notes are on the crystal's structure and ground state.", "Its volume ends 6% smaller than in the measured structure from which it began. The calculation leaves out thermal and zero-point expansion.", "Another structure of this formula, in space group P2_1/c too, made of separate C₃H₃O₂N₃ molecules whose atoms are bonded differently, lies 78 meV per atom below the crystal."]}, "run_times": {"this_property": ["r²SCAN+rVV10 single point with electric field gradients (44 atoms, 90 k-points): 12 s on 16 vCPUs (AMD EPYC).", "r²SCAN+rVV10 single point (44 atoms, 90 k-points): 21 s on 16 vCPUs (AMD EPYC).", "Together these used 8.8 vCPU-minutes."]}}